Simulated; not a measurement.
{"property": "capture of carriers at a defect's level", "host": "Hf₀.₅Zr₀.₅O₂ in hafnia's polar orthorhombic form, with Hf and Zr in alternate (001) planes", "formula": "HfZrO4", "space_group": "Pc", "defect": "N on a site of O next to Ti on a site of Hf", "symbol": "N_O–Ti_Hf", "level": "(+3/+2)", "lies_on": "site 2 of O's 4 kinds (2 Hf and 1 Zr at a mean 2.11 Å in the crystal)", "method": "Every value is calculated by DFT, and not measured, in our plane-wave PAW DFT code. Each is under its method's name: the screened hybrid HSE06; DD-r²SCAN, which is r²SCAN with a share of 1/ε∞ = 0.205 of unscreened exact exchange; the middle-range hybrid HISS; or plain r²SCAN, whose gap is too narrow. The cell has 144 sites, on r²SCAN's lattice, with one mean-value k-point and smooth cutoffs centred on 510 eV (HSE06 and HISS) and 540 eV (DD-r²SCAN and r²SCAN). Each charge's start came from a search of many sites, shapes and spins in r²SCAN and HSE06, on an earlier build. HSE06 relaxed those starts. To find two states that a downhill path joins, one charge's structure is then given the other charge and relaxed. Each method relaxed both states at those spins, and followed each along the line through the minima, with closed shells kept unpolarised. Lower electronic states were searched for at both minima's structures, and not at the other points. The points take a looser SCF tolerance than the default, which moved a test's energy by under 0.2 meV. Where the carrier leaves its orbital on the defect, the difference of the two curves is extended as a straight line. Levels have Kumagai and Oba's correction (Phys. Rev. B 89, 195205), and count from that method's own band edges. The ions beyond the cell are added, as a second vibration that a point charge displaces, to the relaxation energies, Huang–Rhys factors, light, barriers and cross-sections. Cross-sections follow Alkauskas, Yan and Van de Walle (Phys. Rev. B 90, 075202), on each method's anharmonic curves. All take HSE06's electron–phonon coupling with the bands within 26 meV of the edge, uncorrected for the cell's charge, and a point charge's Sommerfeld factor at HSE06's harmonic mean mass. That analysis is by our own code. There is no spin–orbit coupling, dispersion term, vibrational entropy or narrowing of the gap by vibrations.", "lab_check": {"result": "This kind missed most of the marks that were set before it was compared with measurements. Only its levels passed. The figures are HSE06's, mostly for Si, Ge and GaN, and no gate oxide or silicon nitride was checked.", "levels": "Passed in HSE06 and DD-r²SCAN, and missed in the other two. 55 of 57 were found, and missed by 0.13 eV on average (10% of the gap), and by up to 0.67. DD-r²SCAN's missed by 0.13, HISS's by 0.18 and r²SCAN's by 0.28. Differences within a host missed by 0.14 eV, which is 90% of their mean size, though those over 0.2 eV had the right sign in 93% of pairs. The only three in oxides (Ga₂O₃ and ZnO) were all about 0.4 eV too shallow (34 to 71% of their depth). HSE06's gaps of GaN and AlN are 8% too narrow, and the other hybrids' 5 to 16% too wide. Oxides' gaps may be further off.", "relaxation_energies": "Missed. 20 were too large by 0.17 eV on average (53% of the measured mean), as an offset and not a factor, and the other hybrids' were larger still. In GaN about 0.07 eV of that comes from how the measured ones are defined. Changes within a host were good to 28%, and those over 0.1 eV had the right sign in 96% of pairs. Ten phonon energies were 37% too low, largely as they leave out the ions beyond the cell.", "light": "Missed. All 16 energies were too low, by 0.45 eV on average (17%; DD-r²SCAN's missed by 12% and HISS's by 11%) and by up to 1.3 in ZnO, though changes over 0.2 eV within a host all had the right sign. Ten widths in GaN were within 11% on average, but their order was unreliable.", "cross_sections": "Missed badly. 30 of 44 got a value. The 16 that release under three times their relaxation energy were off by a median factor of 10, and by up to 10⁵. The other 14 were off by a median factor of about 6,000, and by up to 10¹⁰ or more, nearly all too low, as were all 7 at attractive centres.", "barriers": "Missed. The cross-sections' own had a value for only 11, which missed by 0.02 eV on average, or as much as their size. Of the 16 classical barriers on the curves, 8 were under 0.1 eV, and the rest were 0.12 to 2.3 eV. So a high barrier or a small cross-section here doesn't show that the real capture is slow."}, "known_error": "A random sample, of 69 levels of 25 defects, was repeated in HSE06 in a cell about twice as large, at one k-point. In gaps over 2 eV the levels moved by 0.3% of the gap on average, the relaxation energies by 1.5% of their mean and the barriers by 5% of theirs. In narrower gaps those were 1.3%, 7% and 27%, the last mostly in a few cases. Cross-sections typically moved under twofold, but at worst by over 10⁵ (in Ge). By the later, fuller set of those repeats, about one in nine distances between the minima, and one in seven Huang–Rhys factors, moved by 10% or more. Searching 26 crossings in all coordinates changed their barriers by about 20% of their mean, and lowered 5 by over 0.1 eV. In a small cell, VASP's HSE06 repeated 172 sums of the two relaxation energies to 0.3% of their mean in the wider gaps, and to 0.5% in the narrower. In one more it ended in another electronic state, and was 55% higher. A barrier that rests on an extended curve is rough. Searching 61 defects again, with three times the random moves, found a lower state at 7 of their 183 stable charges (4%).", "definitions": "Q is the mass-weighted distance along the straight line from the higher charge's minimum (x = 0) to the lower's (x = 1). A charge's relaxation energy is its energy at the other's structure above its own minimum. Its phonon energy is from the cell's curvature along Q about that minimum, and its Huang–Rhys factor counts the phonons in its relaxation. A barrier on the curves is the least classical energy at which the two states meet, with the carrier at its band's edge. Tunnelling or a crossing off the line can make a real activation energy far lower, and a repulsive centre's field adds to it. Marcus's is (released − λ)²/4λ, for the mean relaxation energy λ, where the two are within twofold. A capture is inverted if it releases more than the final charge's relaxation energy. Light's energies are vertical ones, between the level and that band's edge. They're given where they lie in the gap and both charges keep the carrier on the defect, and don't show that it glows. A width is at half height, for a Gaussian. It takes one vibration along the line for all those in the cell, and so is narrower than they would give wherever soft and stiff ones both take part. A cross-section is for direct capture by many phonons alone, into one final structure, and is the coefficient over √(3kT/m), with the density-of-states mass. It leaves out capture through excited or hydrogen-like states, other vibrations, Auger capture and light, so a real one can be far larger. The carrier is taken to be in its band, though many oxides trap holes by themselves. A host's atom between the sites, with an empty site beside it, has sometimes just swung aside by about 1 Å, with its bonds whole. A small v is a vacancy.", "notes_with_values_in_HSE06_unless_they_name_another_method": ["In this host HSE06 traps a hole with no defect, about 0.35 eV from its band's edge. So a defect binds one only by as much as its level is deeper than that.", "Some of these results are doubtful; see the notes after them."], "band_gap_eV": {"HSE06": 5.62, "DD-r²SCAN": 6.33, "HISS": 6.49, "r²SCAN": 4.47}, "level_above_valence_band_eV": {"HSE06": 1.52, "DD-r²SCAN": 1.65, "HISS": 1.96, "r²SCAN": 0.59}, "distance_between_the_minima_u½Å": {"HSE06": 5.11, "DD-r²SCAN": 5.07, "HISS": 5.13, "r²SCAN": 4.95}, "longest_move_of_an_atom_Å": {"HSE06": 0.76, "DD-r²SCAN": 0.76, "HISS": 0.78, "r²SCAN": 0.73}, "part_of_each_relaxation_energy_from_ions_beyond_the_cell_eV": 0.29, "states": [{"charge": 3, "net_spin_μB": 0, "structure_in_HSE06": "One N lies between the sites, with 2 O at 1.41 Å, 1 Ti at 2.06 Å and 2 Zr at 2.29 to 2.83 Å. One Ti lies 0.39 Å from a 7-fold site of Hf, with 6 O at 1.88 to 2.30 Å and 1 N at 2.06 Å. A 3-fold site of O is empty, 1.38 Å from the N and 2.40 Å from the Ti. Those two atoms are 2.06 Å apart. Of the host's other atoms, these have drawn apart: Hf–O from 2.13 to 2.82 Å.", "relaxation_energy_eV": {"HSE06": 1.99, "DD-r²SCAN": 1.98, "HISS": 2.25, "r²SCAN": 1.45}, "phonon_energy_meV": {"HSE06": 76, "DD-r²SCAN": 75, "HISS": 82, "r²SCAN": 69}, "Huang_Rhys_factor": {"HSE06": 26.0, "DD-r²SCAN": 26.0, "HISS": 27.0, "r²SCAN": 20.0}}, {"charge": 2, "net_spin_μB": 1, "structure_in_HSE06": "One N lies between the sites, with 1 O at 1.35 Å, 1 Ti at 1.98 Å and 1 Zr at 2.32 Å. One Ti lies 0.40 Å from a 7-fold site of Hf, with 6 O at 1.86 to 2.27 Å and 1 N at 1.98 Å. A 3-fold site of O is empty, 1.06 Å from the N and 2.40 Å from the Ti. Those two atoms are 1.98 Å apart.", "relaxation_energy_eV": {"HSE06": 2.68, "DD-r²SCAN": 2.87, "HISS": 2.57, "r²SCAN": 2.96}, "phonon_energy_meV": {"HSE06": 40, "DD-r²SCAN": 41, "HISS": 42, "r²SCAN": 39}, "Huang_Rhys_factor": {"HSE06": 64.0, "DD-r²SCAN": 67.0, "HISS": 58.0, "r²SCAN": 72.0}}], "electron_capture": {"reaction": "N_O–Ti_Hf(+3) + e⁻ → N_O–Ti_Hf(+2)", "centre": "attractive", "energy_released_eV": {"HSE06": 4.09, "DD-r²SCAN": 4.69, "HISS": 4.54, "r²SCAN": 3.88}, "barrier_rests_on_an_extended_curve_in": "HSE06, DD-r²SCAN and HISS", "barrier_on_the_curves_eV": {"HSE06": "0.1 to 1.1, by where the extension begins", "HISS": "0.0 to 0.8, by where the extension begins", "r²SCAN": "not found, as the level stops moving"}, "Marcus's_barrier_eV": {"HSE06": 0.33, "DD-r²SCAN": 0.53, "HISS": 0.47}, "emitted_light_eV": {"HSE06": 1.42, "DD-r²SCAN": 1.82, "HISS": 1.97, "r²SCAN": 0.92}, "its_width_at_0_K_eV": {"r²SCAN": 0.4}, "doubts_on_the_cross_section": "An attractive centre often captures much faster through its hydrogen-like states.", "direct_multiphonon_cross_section_at_300_K_cm²": {"DD-r²SCAN": 1.4e-14}, "in_HSE06": {"coupling_eV_per_u½Å": 0.012, "coupling_taken_at": "N_O–Ti_Hf(+2)", "Sommerfeld_factor_at_300_K": 28.0}}, "hole_capture": {"reaction": "N_O–Ti_Hf(+2) + h⁺ → N_O–Ti_Hf(+3)", "centre": "repulsive", "energy_released_eV": {"HSE06": 1.52, "DD-r²SCAN": 1.65, "HISS": 1.96, "r²SCAN": 0.59}, "barrier_on_the_curves_eV": {"DD-r²SCAN": 0.06, "HISS": 0.05}, "Marcus's_barrier_eV": {"HSE06": 0.07, "DD-r²SCAN": 0.06, "HISS": 0.02}, "absorbed_light_that_frees_the_carrier_eV": {"HSE06": 4.2, "DD-r²SCAN": 4.51, "HISS": 4.53, "r²SCAN": 3.55}, "doubts_on_the_cross_section": "In HSE06, DD-r²SCAN and HISS the curves cross close to the minimum at which the coupling was taken, where a coupling that is linear in the move vanishes, so the cross-section may be off tenfold or more, mostly by being too small.", "direct_multiphonon_cross_section_at_300_K_cm²": {"HSE06": 1.3e-19, "DD-r²SCAN": 3.3e-19, "HISS": 3.7e-19, "r²SCAN": 4.4e-24}, "its_range_among_the_hybrids_in_decades": 0.5, "in_HSE06": {"coupling_eV_per_u½Å": 0.069, "coupling_taken_at": "N_O–Ti_Hf(+2)", "Sommerfeld_factor_at_300_K": 0.00048, "coefficient_at_300_K_cm³_per_s": 9.4e-13, "cross_section_cm²": {"150 K": 3.6e-21, "450 K": 7.9e-19}, "its_activation_energy_near_300_K_eV": 0.13}}, "agreement_between_methods": {"the_level_lies": {"in the gap's lower half": "HSE06, DD-r²SCAN, HISS and r²SCAN"}, "the_electron's_capture_is": {"inverted": "HSE06, DD-r²SCAN, HISS and r²SCAN"}, "the_hole's_capture_is": {"not inverted": "HSE06, DD-r²SCAN, HISS and r²SCAN"}, "range_of_λ_among_the_hybrids_as_percent_of_its_mean": 4}, "atoms_in_HSE06": {"orbital_that_takes_the_carrier": "By Löwdin's projections at x = 0.43 and one k-point, which can make like atoms differ, it has 46% on N1 (mostly p), 21% on O2 (mostly p), 11% on Ti1 (mostly d) and 7% on O1 (mostly p), and 1% on the half of the atoms that is furthest from the defect.", "bonds_and_near_distances_that_change_most_Å_from_+3_to_+2": ["O2–N1 1.415 → 2.566", "Hf2–O2 2.818 → 2.105", "Zr2–N1 2.827 → 3.168", "Zr1–O1 3.214 → 3.006", "Hf2–O11 2.109 → 2.246", "O8–Zr1 2.101 → 2.215"], "columns": "atom | place at x = 0, in Å from the defect's middle | move to x = 1, in Å | moments at x = 0 and 1, in μB | Bader charges likewise", "nearest_atoms": ["N1 | 0.46 0.32 -0.64 | -0.18 0.18 0.38 | 0.00 0.66 | -0.20 -0.43", "Ti1 | 0.24 -1.17 0.77 | -0.05 -0.01 0.03 | 0.00 0.02 | 2.37 2.35", "O1 | 1.79 0.28 -0.15 | -0.17 0.05 0.01 | 0.00 0.16 | -0.92 -0.88", "O2 | 0.63 0.07 -2.02 | 0.16 0.11 -0.74 | 0.00 0.03 | -0.90 -1.34", "O3 | -1.11 -1.89 1.84 | -0.02 -0.01 0.03 | 0.00 0.00 | -1.30 -1.30", "O4 | 1.44 -2.24 1.86 | 0.00 0.00 0.01 | 0.00 0.00 | -1.32 -1.33", "O5 | 0.67 0.10 2.22 | 0.00 -0.03 0.12 | 0.00 0.02 | -1.31 -1.32", "O6 | 1.29 -2.21 -0.61 | -0.06 0.06 -0.01 | 0.00 0.00 | -1.34 -1.35", "O7 | -1.35 -1.80 -0.63 | -0.02 0.00 0.02 | 0.00 0.01 | -1.36 -1.36", "Zr1 | -0.14 2.04 -2.03 | 0.08 -0.14 -0.05 | 0.00 0.01 | 2.68 2.71", "O8 | -1.39 3.00 -0.65 | 0.01 -0.03 -0.02 | 0.00 0.00 | -1.40 -1.40", "Hf1 | -2.61 1.94 0.70 | 0.01 0.00 -0.01 | 0.00 0.01 | 2.76 2.75", "O9 | -3.22 0.21 -0.15 | -0.01 -0.01 0.01 | 0.00 0.00 | -1.38 -1.38", "O10 | -1.88 0.82 2.29 | 0.00 0.00 0.01 | 0.00 0.00 | -1.36 -1.37", "Zr2 | 2.63 -0.92 -1.97 | -0.12 0.04 -0.07 | 0.00 0.02 | 2.73 2.74", "Hf2 | 0.12 -0.94 -4.60 | 0.06 0.10 0.10 | 0.00 0.00 | 2.77 2.79", "O11 | -1.40 -1.83 -5.76 | -0.01 0.00 0.02 | 0.00 0.00 | -1.38 -1.39"]}, "curves_in_HSE06": {"columns": "x | Q in u½Å | the cell's energy in eV above its own minimum, of N_O–Ti_Hf(+3) | of N_O–Ti_Hf(+2). Brackets mark a point that the curve leaves out, as one charge's electrons are changing their state there or before it, and a dash one that wasn't obtained.", "points": ["-0.29 | -1.48 | 2.674 | (5.450)", "-0.23 | -1.18 | 1.452 | (4.151)", "-0.17 | -0.85 | 0.620 | (3.233)", "-0.13 | -0.66 | 0.345 | (2.913)", "0.00 | 0.00 | 0.000 | (2.392)", "0.14 | 0.73 | 0.207 | (2.314)", "0.29 | 1.46 | 0.579 | 2.040", "0.43 | 2.19 | 0.919 | 1.385", "0.57 | 2.92 | 1.170 | 0.800", "0.71 | 3.65 | 1.350 | 0.366", "0.86 | 4.38 | 1.506 | 0.095", "1.00 | 5.11 | 1.703 | 0.000", "1.18 | 6.01 | 2.091 | 0.161", "1.33 | 6.82 | 2.687 | 0.629", "1.49 | 7.60 | 3.570 | 1.431", "1.63 | 8.35 | 4.827 | 2.631"]}, "host_crystal": {"primitive_cell_Å": ["0.0000 5.0511 0.0000", "-0.0077 0.0000 5.0781", "5.2654 0.0000 -0.0080"], "supercell_matrix": [[-2, 1, -1], [1, -2, -1], [-1, -2, 1]], "nearest_image_Å": 12.5, "means_over_directions_in_r²SCAN": {"optical_permittivity": 4.88, "static_permittivity": 23.6, "mean_longitudinal_optical_phonon_meV": 83}, "masses_of_one_band_and_valley_in_HSE06": {"electron": {"density_of_states": 1.8, "harmonic_mean": 1.8}, "hole": {"density_of_states": 2.5, "harmonic_mean": 1.7}}}, "notes_on_the_results": {"notes_with_values_in_HSE06_unless_they_name_another_method": ["This N_O–Ti_Hf(+3) lies 0.55 eV above the lowest that was found at that charge, and so is metastable. The level between the two charges' lowest states is at 2.07 eV from the valence band's edge.", "In N_O–Ti_Hf(+3), N has left its site.", "At the other charge's structure N_O–Ti_Hf(+3) has a lower electronic state than the one whose values are given: by 0.16 eV in HSE06 (net spin 2 μB), 0.34 eV in DD-r²SCAN (net spin 2 μB), 0.32 eV in HISS (net spin 2 μB) and 0.21 eV in r²SCAN (net spin 2 μB).", "In N_O–Ti_Hf(+2), N has left its site.", "N_O–Ti_Hf(+2) is never the lowest charge (a negative U), by at least 0.03 eV: +3 and +1 are equal at 2.04 eV from the valence band's edge.", "In HSE06 the range of the electron's barrier includes an extension from a point at which two orbitals seem to mix, which tends to be too high.", "In HSE06, DD-r²SCAN and HISS the carrier changes its orbital on the defect between the minima. The curves keep to one orbital, so barriers beyond that change are less sure.", "In HSE06, DD-r²SCAN, HISS and r²SCAN an atom moves by over 0.6 Å, so one straight vibration describes the change only roughly.", "In r²SCAN the level stops moving along the line before it reaches the conduction band. An excited state, which an extended curve may follow, or other motions could still take it there, so this doesn't show that electrons are captured slowly.", "In r²SCAN the carrier moves to other atoms on the way to the conduction band, and the curves follow it. Its first orbital might still reach the band."]}, "run_times": ["HSE06 relaxation and search for lower electronic states in our DFT code, 4 runs (144 atoms): 30 to 49 s each on one H100.", "HSE06 in our DFT code: both charges' relaxations, the points of both curves, and the searches for lower electronic states (144 atoms): 338 s on one H100.", "HSE06 relaxation of the perfect supercell, and band edges in the primitive cell, in our DFT code (144 atoms): 24 s on one H200.", "HSE06 electron–phonon couplings with the band edges in our DFT code (144 atoms): 158 s on one H100.", "DD-r²SCAN in our DFT code: both charges' relaxations, the points of both curves, and the searches for lower electronic states (144 atoms): 379 s on one H100.", "DD-r²SCAN relaxation of the perfect supercell, and band edges in the primitive cell, in our DFT code (144 atoms): 24 s on one H200.", "HISS in our DFT code: both charges' relaxations, the points of both curves, and the searches for lower electronic states (144 atoms): 508 s on one H100.", "HISS relaxation of the perfect supercell, and band edges in the primitive cell, in our DFT code (144 atoms): 34 s on one H200.", "r²SCAN in our DFT code: both charges' relaxations, the points of both curves, and the searches for lower electronic states (144 atoms): 1,305 s on 32 vCPUs (Intel Xeon 6975P-C).", "r²SCAN relaxation of the perfect supercell, and band edges in the primitive cell, in our DFT code (144 atoms): 17 s on 32 vCPUs (AMD EPYC)."]}